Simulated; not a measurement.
{"formula": "Sr3YCoO6", "space_group": "R-3c", "property": "surface energy and band edges", "of": {"face": "(0 1 -1 2)", "termination": "half a plane of Co, with O at 0.19 Å beneath it as cut"}, "method": {"name": "r²SCAN+U (U = 2.3 eV on Co) on a slab, with HSE06 for the band edges that are marked so", "program": "dft", "known_error": "In our tests on ten faces, ionisation energies were on average 0.4 eV off in HSE06 and 0.8 in r²SCAN, and up to 1.1 and 1.7 too low (MgO), and seven faces' affinities 0.3 and 0.4 eV off on average, and up to 0.9 and 1.2; the surface energy is untested. No slab in those tests had a U."}, "notes": ["The slab has no spin, so any moment that Co would take up at the face is left out.", "The band edges are the crystal's own, and leave out the face's states in the gap.", "The cut leaves half of one plane on each side, and a face that ends in a whole plane can have very different values.", "The cut breaks 24.6 Sr–O (2.59 to 2.70 Å) and 9.2 Co–O (1.99 Å) bonds per nm², for the two new faces together.", "With a U, the d or f electrons at a face may have several states, and no other was sought.", "The slab is bare and stoichiometric. A learned potential (PET-OMat) chose its cut and starting positions, from which r²SCAN+U relaxed it, with its middle held. A reconstruction may have been missed.", "The remaining notes are on the crystal's structure and ground state.", "In a compound of low-spin Fe, Co or Ni without moments, the gap in r²SCAN+U can be too wide as well as too narrow."], "caution": "Some of these results are doubtful; see the notes after them.", "structure": {"cell": {"a": 9.689, "c": 11.137}, "sites": [["Sr", "18e", 0.3689, 0, 0.25], ["Y", "6a", 0, 0, 0.25], ["Co", "6b", 0, 0, 0], ["O", "36f", 0.0214, 0.1736, 0.393]], "relaxed_in": "r²SCAN+U (U = 2.3 eV on Co)", "starting_structure": "a guess, made by putting other elements into another crystal's structure, and relaxing or resizing it with learned potentials", "slab": {"atoms": 110, "thickness_A": 23.2, "surface_cell": {"a": 6.71, "b": 9.69, "gamma": 90.0}}}, "values": {"surface_energy_J_per_m2": 1.83, "ionisation_energy_eV": 4.62, "electron_affinity_eV": 1.64, "ionisation_energy_hse06_eV": 5.26, "electron_affinity_hse06_eV": 0.94, "gap_at_face_eV": 1.16, "filled_surface_states_above_valence_top_eV": 0.17, "empty_surface_states_below_conduction_bottom_eV": 1.65, "tensile_surface_stress_averaged_over_directions_N_per_m": -1.1, "outer_atoms_move_out_from_slab_middle_A": {"Co": -0.12}}, "ground_state": {"method": "r²SCAN+U", "program": "dft", "energy_above_hull_meV_per_atom": 0, "magnetic_order": "none"}, "notes_on_the_results": {"notes": ["The band edges in HSE06 rest on its gap for the crystal, of 4.33 eV. If this gap lies between the filled and the empty d levels of Co, HSE06 may overstate it, since in pyrite it sets such levels over 1 eV farther apart than GW does (Zhang and Jiang, 2021, Front. Chem. 9, 747972).", "Another cut of this face, which the learned potential puts about as low or lower, wasn't calculated to the end or failed a check."]}, "run_times": {"this_property": ["The learned potential PET-OMat, first guess at the structure, which DFT may not use (22 atoms): 7 s on 4 vCPUs (AMD EPYC).", "The learned potential PET-OMat, screening and relaxations of candidate slabs, 5 runs: from 50 s (at most 128 atoms, 1 face) to 5.1 min (at most 128 atoms, 12 faces) on 16 vCPUs (AMD EPYC), summing to 12 min.", "r²SCAN+U relaxation in a fixed cell, 7 runs (cell with vacuum): from 24 s (66 atoms, 6 k-points, 4 steps) to 14 min (132 atoms, 18 k-points, 6 steps) on 16 vCPUs, summing to 28 min.", "r²SCAN+U single point, 28 runs: from 11 s (66 atoms, 4 k-points, cell with vacuum) to 31 min (132 atoms, 45 k-points, cell with vacuum) on 16 vCPUs, summing to 2.5 h.", "r²SCAN+U single point, 4 runs (22 atoms): from 25 s (54 k-points) to 47 s (63 k-points) on 4 vCPUs (Intel Xeon), summing to 2.2 min.", "r²SCAN+U single point with band energies, 3 runs (cell with vacuum): from 1.7 min (110 atoms, 9 k-points, bands at 17 k-points) to 45 min (132 atoms, 45 k-points, bands at 17 k-points) on 16 vCPUs (Intel Xeon), summing to 50 min.", "r²SCAN+U single point with band energies, 2 runs (22 atoms, bands at 1 k-point): 12 s (3×3×3 k-mesh) and 13 s (32 k-points) on 4 vCPUs (Intel Xeon).", "HSE06 single point with band energies (22 atoms, 32 k-points, bands at 1 k-point): 18 s on 16 vCPUs (AMD EPYC).", "HSE06 single point, 3 runs (cell with vacuum): from 53 s (66 atoms, 4 k-points) to 17 min (88 atoms, 6 k-points) on 16 vCPUs, summing to 19 min.", "Together these used 69 vCPU-hours.", "These runs were for 9 cuts of its faces together."]}}